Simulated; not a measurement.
{"formula": "RbTiSn2Cl8", "space_group": "P-1", "property": "relaxed structure and formation energy", "method": {"name": "r²SCAN+U+rVV10 (U = 1.4 eV on Ti)", "program": "dft", "known_error": "On oxides and halides with a U in our tests, it missed measured formation enthalpies by 0.03 eV per atom and volumes by 2% on average. Its competing phases and elements may have used any of our builds. Put on one zero, their energies agreed within 0.13 meV per atom in nine of ten, but about one magnetic run in fifty ended in another state."}, "notes": ["The values with spin–orbit coupling rest on a further run, with no atom moved and the spins started along c. All the others leave it out.", "The hull is built from a list of measured and predicted phases of these elements, in the same method. Most of those were relaxed by a learned potential and then loosely by DFT, which in a few left the potential's cell as it was.", "The energies of the metals with a U, and of O₂, F₂ and Cl₂, each have a shift that is fitted to measured formation enthalpies.", "A label such as Cl1 counts that element's sites, in the structure's order.", "The formation energy is relative to bcc Rb, Ti's fitted energy, grey Sn and Cl₂'s fitted energy.", "Our list of phases has no other structure of this formula, so none was compared.", "In our tests on five chlorides and bromides, the gap in r²SCAN with a U was up to 1.5 eV too narrow.", "r²SCAN+U+rVV10 can choose the wrong magnetic order, or give one to a crystal that really has none.", "A U can give moments to a compound with one d electron that really has none, as it does the metal SrVO₃, and VO₂, whose ions really pair."], "caution": "Some of these results are doubtful; see the notes after them.", "structure": {"cell": {"a": 6.493, "b": 6.519, "c": 8.384, "alpha": 69.83, "beta": 86.14, "gamma": 86.1}, "sites": [["Rb", "1a", 0, 0, 0], ["Ti", "1b", 0, 0, 0.5], ["Sn", "2i", 0.48, 0.3547, 0.2689], ["Cl", "2i", 0.0814, 0.3154, 0.2322], ["Cl", "2i", 0.2009, 0.7574, 0.3927], ["Cl", "2i", 0.2996, 0.0791, 0.6275], ["Cl", "2i", 0.4645, 0.7502, 0.0057]], "relaxed_in": "r²SCAN+U+rVV10 (U = 1.4 eV on Ti)", "before_relaxation": {"source": "a calculated one from the Alexandria database", "space_group": "P-1", "cell": {"a": 6.716, "b": 7.908, "c": 8.584, "alpha": 65.51, "beta": 86.65, "gamma": 85.46}, "sites": [["Rb", "1a", 0, 0, 0], ["Ti", "1b", 0, 0, 0.5], ["Sn", "2i", 0.499, 0.3049, 0.2612], ["Cl", "2i", 0.1234, 0.2369, 0.2197], ["Cl", "2i", 0.1748, 0.7621, 0.4444], ["Cl", "2i", 0.298, 0.0488, 0.6337], ["Cl", "2i", 0.4126, 0.6978, 0.0386]]}}, "values": {"formation_energy_eV_per_atom": -1.58, "energy_above_hull_meV_per_atom": 29, "band_gap_eV": 1.85, "gap_is_direct": false, "least_direct_gap_eV": 1.88, "density_g_per_cm3": 3.27, "volume_Å3_per_atom": 27.66, "magnetic_order": "ferromagnetic", "kind_of_order_is_decided_in_this_method": false, "net_moment_μB_per_formula_unit": 1.0, "formation_energy_with_spin_orbit_eV_per_atom": -1.574, "band_gap_with_spin_orbit_eV": 1.84, "dimensions_of_bonding": 3, "is_polar": false, "nearest_neighbours_Å": {"Ti–Cl": 2.36, "Sn–Cl": 2.62, "Rb–Cl": 3.32}, "neighbours": {"Rb": "10 Cl (8 at 3.32 to 3.47 and 2 at 3.93 Å) [2 more Cl at 4.22 Å]", "Ti": "6 Cl (2 at 2.36, 2 at 2.45 and 2 at 2.52 Å) [TiCl₆ octahedron]", "Sn": "5 Cl at 2.62 to 3.12 Å [2 more Cl at 3.47 to 3.50 Å]", "Cl1": "1 Ti at 2.52 Å, 1 Sn at 2.67 Å (Ti–Cl–Sn 100°) and 1 Rb at 3.37 Å", "Cl2": "1 Ti at 2.36 Å and 1 Rb at 3.43 Å", "Cl3": "1 Ti at 2.45 Å, 2 Sn at 2.95 and 3.12 Å and 1 Rb at 3.47 Å", "Cl4": "2 Sn at 2.62 and 2.76 Å (104° apart) and 2 Rb at 3.32 and 3.93 Å"}, "shortest_distances_of_other_pairs_Å": {"Ti–Sn": 3.99}, "lowest_mixture_of_other_formulas": [{"formula": "RbTi2Cl7", "space_group": "P2_1/m", "share_of_atoms": 0.417, "formation_energy_eV_per_atom": -2.006, "structure_is_by_analogy": true}, {"formula": "RbSn2Cl5", "space_group": "I4/mcm", "share_of_atoms": 0.333, "formation_energy_eV_per_atom": -1.46, "structure_is_by_analogy": true}, {"formula": "SnCl2", "space_group": "Pnma", "share_of_atoms": 0.25, "formation_energy_eV_per_atom": -1.144, "structure_is_from": "the Materials Project"}], "energy_above_that_mixture_meV_per_atom": 29}, "notes_on_the_results": {"notes": ["DFT reaches this structure both by itself and after a learned potential has taken the relaxation's first steps. No distortion of lower symmetry was looked for, except any that an order of spins or orbitals brings, so the crystal may be unstable against one.", "The lowest orders that were compared lie within 1 meV per magnetic atom of each other, so in this method the crystal would order only below about 10 K, if at all, unless other pairs of spins couple more strongly.", "The crystal's relaxation moved far from the starting structure.", "Through its 6 Cl, Ti shares edges with 2 Sn, and corners with 2 Sn. Through its 5 Cl, Sn shares edges with 1 Ti and 2 Sn, and a corner with 1 Ti. That count leaves out Rb.", "The magnetic order is undecided, since the lowest states are too close to rank with confidence.", "Occupations of the d shells' natural orbitals, out of 1 for each spin, with U = 1.4 eV on Ti: Ti, majority 0.99, 0.29, 0.20, 0.12, 0.11 and minority 0.25, 0.19, 0.10 × 2, 0.06.", "The electrons with a U may settle in several states, and this is the lowest that a search found in this cell.", "The band gap is indirect, from the zone-boundary point k = (0.5, 0.5, 0) to the zone-boundary point k = (0, 0.5, 0). Both edges of the gap belong to the majority spin. The least direct gap within one spin lies at the zone-boundary point k = (0.5, 0.5, 0). Here k is in the reciprocal axes of the conventional cell."]}, "run_times": {"relaxation_and_ground_state": ["The learned potential PET-MAD, first guess at the structure, which DFT may not use (12 atoms): 14 s on 4 vCPUs (AMD EPYC).", "r²SCAN+U+rVV10 single point, 21 runs (spin-polarised): from 5 s (12 atoms, 3×3×3 k-mesh, light settings) to 32 s (24 atoms, 32 k-points, light settings) on 16 vCPUs, summing to 5.7 min.", "r²SCAN+U+rVV10 single point, 8 runs (12 atoms, light settings): from 12 s (18 k-points, spin-polarised) to 23 s (24 k-points, spin-polarised) on 4 vCPUs (Intel Xeon), summing to 2.3 min.", "r²SCAN+U+rVV10 search for the lowest filling of the orbitals, 3 runs (12 atoms, spin-polarised, light settings): from 25 s to 1.8 min (both of those: 12 k-points) on 4 vCPUs (Intel Xeon), summing to 3.8 min.", "r²SCAN+U+rVV10 relaxation, 3 runs (12 atoms, spin-polarised): from 13 s (32 k-points, 7 steps) to 18 s (18 k-points, 11 steps) on 16 vCPUs, summing to 47 s.", "r²SCAN+U+rVV10 single point with band energies, 3 runs (12 atoms, spin-polarised): from 17 s (120 k-points, bands at 103 k-points) to 24 s (120 k-points, bands at 23 k-points) on 16 vCPUs, summing to 60 s.", "r²SCAN+U+rVV10+SOC single point with band energies (12 atoms, 3×3×3 k-mesh, bands at 14 k-points): 30 s on 16 vCPUs (Intel Xeon).", "Together these used 2.6 vCPU-hours."]}}